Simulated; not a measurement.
{"formula": "MgI2", "space_group": "R-3m", "property": "spin–orbit splittings at the band edges", "method": {"name": "r²SCAN with spin–orbit coupling", "program": "dft", "known_error": "In our tests on 11 semiconductors with no atom heavier than tellurium, r²SCAN's split-off energies were typically 5% under the measured ones (in Carrier and Wei, arXiv:cond-mat/0403409), while its gaps are usually too narrow, and its spin splittings have had only one test against measurement (Sakano et al., arXiv:1205.3005)."}, "notes": ["The bands, and so the gap, were made self-consistent with spin–orbit coupling, with no atom moved.", "The crystal has an inversion, which with time reversal keeps every level twofold, so no band's spins are split.", "Coordinates of k are in the reciprocal axes of the conventional cell.", "The remaining notes are on the crystal's structure and ground state.", "The gap of a halide in r²SCAN+rVV10 is typically 25 to 35% too narrow, by our tests.", "With spin–orbit coupling a gap in r²SCAN+rVV10 is usually too narrow, so it needn't be nearer the real one than the gap without."], "structure": {"cell": {"a": 4.154, "c": 20.704}, "sites": [["Mg", "3a", 0, 0, 0], ["I", "6c", 0, 0, 0.2527]], "relaxed_in": "r²SCAN+rVV10", "starting_structure": "a calculated one from the Alexandria database"}, "values": {"r²SCAN_gap_without_the_coupling_eV": 3.86, "r²SCAN_gap_with_the_coupling_eV": 3.52, "valence_top_at": "Γ", "conduction_bottom_at": "zone-boundary point k = (0, 0.5, 1)", "valence_spin_splitting_meV": 0, "valence_spin_splitting_coefficient_α_eV_Å": 0, "conduction_spin_splitting_meV": 0, "conduction_spin_splitting_coefficient_α_eV_Å": 0}, "ground_state": {"method": "r²SCAN+rVV10", "program": "dft", "energy_above_hull_meV_per_atom": 0, "magnetic_order": "none"}, "notes_on_the_results": {"notes": ["Without the coupling, the valence edge at Γ has three levels within 47 meV. With it, the second pair of levels there lies 34 meV lower than the first, and the third 458 meV lower. The closest fit to one threefold level has a split-off energy of 440 meV. That doesn't count as a value, since without the coupling another level lies 421 meV lower, and the coupling here may be strong enough to mingle the two.", "Without the coupling, the conduction edge isn't a threefold level that lies clear of the other bands, so it gets no split-off energy.", "The remaining notes are on the crystal's structure and ground state.", "The crystal's relaxation began in space group C2/m with 3 atoms in the primitive cell, and ended within 0.03 Å of the higher symmetry of space group R-3m."]}, "run_times": {"this_property": ["r²SCAN single point, 2 runs (3 atoms): 4 s (96 k-points) and 12 s (405 k-points) on 4 vCPUs (Intel Xeon).", "r²SCAN single point with band energies, 2 runs (3 atoms, 96 k-points): 7 s (bands at 40 k-points) and 12 s (bands at 162 k-points) on 4 vCPUs (Intel Xeon).", "r²SCAN+SOC single point with band energies (3 atoms, 96 k-points, with a search for the band edges over many further k-points): 12 s on 16 vCPUs (Intel Xeon).", "Together these used 5.5 vCPU-minutes."]}}